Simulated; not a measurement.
{"material": "amorphous In₈₄Sn₆Ga₅Zn₅ oxide", "nominal_atomic_percent": {"Ga": 2.0, "In": 33.53, "O": 60.08, "Sn": 2.4, "Zn": 2.0}, "how_its_cells_were_made": "The learned potential PET-MAD-S 1.6 cooled 6 melts of about 102 atoms (starting temperature 3000 to 3400 K) at 71 to 590 K/ps, with its pressure corrected to DFT's, to 45% of their starting temperature, and then to 300 K in a few ps. VASP, in r²SCAN+rVV10 without spin, then relaxed each glass's atoms and volume at 0 K. Springs kept the hot anions from pairing. So fast a quench leaves more disorder than a real glass has, and the composition may really crystallise or unmix.", "cells": 6, "density": {"method": "The volume that VASP's r²SCAN+rVV10 gave after the learned potential's quench.", "known_error": "It was 4% from the measured density (root mean square) in 45 oxide glasses and dense films.", "g_per_cm3": 6.77}, "thermal_conductivity": {"method": "Calculated by the harmonic theory of Allen and Feldman, in r²SCAN+rVV10 without spin, by our plane-wave PAW DFT code. That relaxed each cell's atoms again at its volume, to 0.003 eV/Å, and found its force constants by perturbation theory, at 500 eV and Γ. They were interpolated to 4×4×4 wavevectors, with the long-ranged forces of the Born charges. A mode's diffusivity sums its couplings to the others by the heat flux, and we gave that sum's delta function a Gaussian's standard deviation of 0.95 to 1 meV, which is four spacings of the lower half of the modes. The modes have Bose–Einstein statistics, and the structure is frozen at every temperature. Anharmonicity, the long free paths of sound waves, any electrons' heat and a film's interfaces are left out.", "known_error": "It usually reads low, and it failed its check on films. For about 55 bulk oxide glasses at room temperature, it gave a median 0.8 of the measured value, and 0.65 to 1.1 for eight in ten. About a quarter of those were measured as diffusivities, which we multiplied by our own heat capacities. For 19 oxide and nitride films the median was 0.8 too, but that range was 0.5 to 1.6, and it predicted the changes between one laboratory's films no better than assuming none. In–Zn and In–Ga–Zn oxides read 0.45 to 0.75, and no oxide of Hf or Zr could be checked. Other temperatures are nearly unchecked, and the cold values can be much lower still, as Si₃N₄'s was at 100 K.", "numerical_tests": "In tests on three to fourteen oxide cells each, other k-points, a higher cutoff or HSE06 moved the value at 300 K by under 2%. Twice the atoms moved Al₂O₃'s by 2%, and SiO₂'s by −1 ± 8%. VASP's force constants, with our own sum, agreed within 3% in two cells.", "cautions": ["Some of these results are doubtful; see the notes after them."], "at_300_k_w_per_m_k": 0.8, "its_standard_error_over_the_cells": 0.009, "by_cell_at_300_k_w_per_m_k": {"1": 0.76, "2": 0.792, "3": 0.808, "4": 0.823, "5": 0.82, "6": 0.799}, "thermal_diffusivity_at_300_k_mm2_per_s": 0.32, "by_temperature_w_per_m_k": {"100 K": 0.449, "150 K": 0.591, "200 K": 0.689, "250 K": 0.755, "300 K": 0.8, "400 K": 0.854, "500 K": 0.883, "600 K": 0.9}, "notes_on_the_results": {"cautions": ["In cell 6, the Bragg reflections are near or over our limit for a glass, so there may be some crystalline order."]}}, "minimum_thermal_conductivity": {"method": "Cahill and Pohl's formula, for comparison, with the speeds of sound from Voigt's averages of VASP's r²SCAN+rVV10 elastic constants. For those a learned potential proposed how the ions follow a strain.", "known_error": "For about 75 oxides and nitrides, the value at 300 K was a median 1.0 times the measured one, and 0.7 to 1.6 for eight in ten. Such cells' Young's moduli average about a fifth under the measured ones, so the speeds are probably a tenth low.", "longitudinal_and_transverse_speeds_km_per_s": [4.99, 2.5], "at_300_k_w_per_m_k": 0.9, "at_high_temperature_w_per_m_k": 1.0}, "thermodynamics": {"method": "Our harmonic sums over the same r²SCAN+rVV10 modes of our DFT code, at constant volume.", "known_error": "They weren't checked against measurements. They leave out anharmonicity, expansion, the glass transition and the configurational entropy.", "heat_capacity_j_per_g_k": {"100 K": 0.168, "150 K": 0.243, "200 K": 0.3, "250 K": 0.34, "300 K": 0.369, "400 K": 0.404, "500 K": 0.424, "600 K": 0.435}, "vibrational_entropy_at_300_k_j_per_k_and_mole_of_atoms": 22.3, "zero_point_energy_mev_per_atom": 60.5}, "vibrations": {"method": "Our sums over the same harmonic r²SCAN+rVV10 modes and Allen–Feldman diffusivities of our DFT code, with the cells pooled. A participation ratio is 1 where all atoms share a mode's energy equally.", "known_error": "They weren't checked against measurements. In four cells of various glasses, VASP's wavenumbers agreed within about 5 cm⁻¹ (root mean square). So small a cell describes the lowest band poorly, and overstates a localised mode's participation ratio.", "columns": ["per cent of the modes", "their mean diffusivity in mm²/s", "per cent of the conductivity at 300 K", "their mean participation ratio at Γ", "per cent of the infrared intensity at Γ, by the Born charges of every cell"], "by_wavenumber_per_cm": {"0 to 50": [1.9, 0.834, 6.3, 0.19, 0.3], "50 to 100": [9.8, 0.463, 17.6, 0.29, 1.7], "100 to 150": [12.6, 0.407, 19.6, 0.31, 2.4], "150 to 200": [9.8, 0.375, 13.6, 0.35, 4.4], "200 to 250": [8.9, 0.258, 8.2, 0.36, 6.1], "250 to 300": [7.0, 0.197, 4.7, 0.32, 10.1], "300 to 350": [6.8, 0.241, 5.3, 0.29, 12.6], "350 to 400": [6.8, 0.285, 5.9, 0.28, 16.2], "400 to 450": [6.8, 0.288, 5.5, 0.28, 15.2], "450 to 500": [6.7, 0.268, 4.6, 0.27, 11.5], "500 to 550": [6.4, 0.241, 3.6, 0.24, 6.6], "550 to 600": [6.2, 0.205, 2.7, 0.23, 5.3], "600 to 650": [5.6, 0.156, 1.7, 0.16, 4.0], "650 to 700": [3.3, 0.078, 0.5, 0.09, 2.2], "700 to 750": [1.3, 0.026, 0.1, 0.03, 1.1], "750 to 800": [0.2, 0.012, 0.0, 0.02, 0.2]}}, "dielectric_response": {"method": "Perturbation theory in r²SCAN+rVV10 by our DFT code, on a shifted 2×2×2 mesh, with the ions' part from the harmonic modes at Γ. One soft mode can dominate that part in a cell, so these are medians over every cell.", "known_error": "These weren't themselves checked against measurements. In 356 oxide cells both constants were a median 2% above those of a method in VASP, whose static constant erred by about 25% against measured oxides. That one was 1.6 to 1.8 times too high for five of nine films with much La or Zr, and only 0.4 to 0.6 of the four highest measured constants, those of Nb₂O₅, SrTa₂O₆, LaLuO₃ and a bismuth borate.", "electronic_dielectric_constant": 4.51, "static_dielectric_constant": 16.4, "mean_born_charges_e": {"Ga": 2.89, "In": 3.27, "O": -2.15, "Sn": 4.02, "Zn": 2.18}}, "notes_on_the_results": {"remarks": ["1 of the 6 melts showed Bragg peaks at first, and ended amorphous only when cooled again, faster."]}, "run_times": ["r²SCAN+rVV10 relaxation, perturbation theory with a field and Allen–Feldman sums in our DFT code, 6 runs (100 to 103 atoms): 680 to 896 s each on 16 vCPUs (AMD EPYC)."]}